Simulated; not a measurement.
{"formula": "BiSCl", "space_group": "Pnma", "property": "relaxed structure and ground state", "method": {"name": "revPBE", "program": "dft", "in_general": "The crystal is relaxed with density functional theory in a plane-wave PAW code, using revPBE, a GGA functional, with spin. DFT starts from a learned potential's guess (PET-MAD or PET-OMat) where that lies near the starting structure, and from the starting structure too where the guess goes far. A few collinear magnetic orders are tried wherever a moment survives, and the relaxation keeps the starting symmetry unless such an order lowers it. All this is at 0 K, for perfectly ordered crystals, without zero-point energy, spin–orbit coupling, a Hubbard U or long-range dispersion forces.", "caveats": ["Spin–orbit coupling, which is left out, may narrow this gap. In our tests on 266 insulators with bismuth, pooled over methods from PBE and r²SCAN to hybrids and G₀W₀, it took 0.45 eV off the gap in the median, and up to 1.7."]}, "caution": "Some of these results are doubtful; see the notes after them.", "values": {"volume_Å3_per_atom": 36.75, "density_g_per_cm3": 4.16, "formation_energy_eV_per_atom": -0.63, "band_gap_eV": 2.02, "least_direct_gap_eV": 2.02, "magnetic_order": "none"}, "structure": {"cell": {"a": 8.2, "b": 4.077, "c": 13.189}, "sites": [["Bi", "4c", 0.0521, 0.25, 0.1229], ["S", "4c", 0.3124, 0.25, 0.5066], ["Cl", "4c", 0.127, 0.25, 0.7686]], "relaxed_in": "revPBE", "starting_structure": "a measured one from the Crystallography Open Database", "before_relaxation": {"space_group": "Pnma", "cell": {"a": 7.751, "b": 3.995, "c": 9.992}, "sites": [["Bi", "4c", 0.1397, 0.25, 0.1323], ["S", "4c", 0.3214, 0.25, 0.4514], ["Cl", "4c", 0.0194, 0.25, 0.6927]]}}, "measured": ["The calculation began from the structure of COD 8103601 (Voutsas and Rentzeperis, Zeitschrift für Kristallographie 152, 109, 1980)."], "notes_on_the_results": {"notes": ["Relaxed BiSCl: space group Pnma, 12 atoms in the primitive cell, 36.75 Å³ per atom, 4.16 g/cm³", "Neighbours: Bi has 3 S (1 at 2.60 and 2 at 2.78 Å) and 2 Cl at 2.89 Å [BiS₃Cl₂ square pyramid]. S has 3 Bi (1 at 2.60 and 2 at 2.78 Å). Cl has 2 Bi at 2.89 Å (90° apart). The shortest Bi–Bi distance is 3.92 Å.", "The strongest bonds, judged by their lengths, form chains, and the shortest contact between those is S–Cl at 3.78 Å.", "DFT ends in this structure from a learned potential's guess, which lay near the starting structure.", "Formation energy: −0.630 eV per atom, from rhombohedral Bi (space group R-3m), orthorhombic S₈ (space group Fddd) and Cl₂ molecules.", "Magnetism: no moments survive from a start with parallel spins.", "Band gap (revPBE): 2.02 eV, direct, at Γ. Spin–orbit coupling, which is left out, may narrow this gap. In our tests on 266 insulators with bismuth, pooled over methods from PBE and r²SCAN to hybrids and G₀W₀, it took 0.45 eV off the gap in the median, and up to 1.7."], "on_the_method": {"caveats": ["Its layers, chains or molecules are all but unbound in this functional, so its volume probably depends on where the relaxation stopped."]}}, "run_times": {"this_calculation": ["revPBE single point (12 atoms, 36 k-points, spin-polarised): 8 s on 4 vCPUs (AMD EPYC).", "revPBE relaxation, 2 runs (12 atoms): 7 s (24 k-points, 2 steps) and 23 s (36 k-points, 13 steps) on 4 vCPUs (AMD EPYC).", "revPBE relaxation (12 atoms, 84 k-points, 2 steps): 15 s on 16 vCPUs (AMD EPYC).", "revPBE single point with band energies, 2 runs (12 atoms, 24 k-points): 5 s (bands at 4 k-points) and 13 s (bands at 48 k-points) on 4 vCPUs (AMD EPYC).", "Together these used 7.7 vCPU-minutes."]}}